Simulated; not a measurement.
{"formula": "Pa2NpO7", "space_group": "R-3m", "property": "band gap", "method": {"name": "HSE06, without phonons or spin–orbit coupling", "program": "dft", "known_error": "We have no test on such magnets, and in our tests on four magnetic dioxides of actinides HSE06 missed the measured gap by 0.3 eV on average."}, "notes": ["The least direct gap is taken within one spin.", "Spin–orbit coupling, which is left out, splits a partly filled f shell, and may change this gap markedly.", "Coordinates of k are in the reciprocal axes of the conventional cell.", "The remaining notes are on the crystal's structure and ground state.", "Few compounds of Pa have been made, so a missing competing phase is likelier than usual.", "A partly filled 5f shell has several states in r²SCAN, and a calculation can end in one that is up to 0.1 eV per atom above the lowest, with another gap and another ranking of the magnetic orders.", "The ground state's moments on neptunium are the spins alone, without the orbital moments that spin–orbit coupling brings. The real moments on neptunium, and their order, may be quite different, or they may vanish.", "r²SCAN puts the filled 5f levels of neptunium too high and the empty ones too low, so the real gap may be much wider than r²SCAN's, as it was by 1.5 to 2 eV in our tests of three dioxides.", "r²SCAN can choose the wrong magnetic order, or give one to a crystal that really has none."], "caution": "The crystal's structure or ground state is in some doubt; see the notes after the results.", "values": {"band_gap_eV": 3.17, "gap_type": "indirect, but nearly direct", "valence_top_at": "zone-boundary point k = (0, 0.5, 1)", "conduction_bottom_at": "zone-boundary point k = (0.5, 0, 0.5)", "least_direct_gap_eV": 3.18, "least_direct_gap_at": "zone-boundary point k = (0, 0.5, 1)", "band_gap_with_spin_orbit_eV": null}, "structure": {"cell": {"a": 3.865, "c": 31.356}, "sites": [["Pa", "6c", 0, 0, 0.4334], ["Np", "3a", 0, 0, 0], ["O", "3b", 0, 0, 0.5], ["O", "6c", 0, 0, 0.0733], ["O", "6c", 0, 0, 0.2211], ["O", "6c", 0, 0, 0.3584]], "relaxed_in": "r²SCAN", "starting_structure": "a calculated one from the Alexandria database"}, "ground_state": {"method": "r²SCAN", "program": "dft", "energy_above_hull_meV_per_atom": 1, "band_gap_eV": 1.14, "band_gap_with_spin_orbit_eV": 1.09, "magnetic_order": "ferromagnetic", "kind_of_order_is_decided_in_this_method": false}, "notes_on_the_results": {"notes": ["Both edges belong to the majority spin.", "HSE06 with spin–orbit coupling isn't set up here for magnets. The change that the coupling makes in r²SCAN would leave a gap of 3.12 eV, but what it does to this partly filled shell there needn't hold in HSE06.", "The remaining notes are on the crystal's structure and ground state.", "The magnetic order is undecided, since the lowest states are too close to rank with confidence."]}, "run_times": {"this_property": ["HSE06 single point with band energies, 2 runs (10 atoms, 64 k-points, bands at 2 k-points, spin-polarised): 40 to 72 s each on 16 vCPUs.", "PBEsol+U single point, 2 runs (10 atoms, 25 k-points, spin-polarised): 8 to 9 s each on 4 vCPUs (Intel Xeon).", "PBEsol+U search for the lowest filling of the orbitals (10 atoms, 25 k-points, spin-polarised, light settings): 34 s on 4 vCPUs (Intel Xeon).", "Together these used 33 vCPU-minutes."]}}